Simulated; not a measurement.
{"property": "adsorption energy", "adsorbate": "tBuCOOH", "adsorbate_name": "pivalic acid", "adsorbate_formula": "C5H10O2", "surface": "bare θ-TaN(0001), ending in Ta", "series": ["Adsorption of the carboxylic acids, RCOOH, on bare θ-TaN(0001), ending in Ta, changing the group R"], "definition": "The energy of the slab with one adsorbate, less those of the relaxed clean slab and the free adsorbate, so that a negative one means binding. It has no zero-point, thermal or spin–orbit term.", "method": "Plane-wave PAW DFT, with a dipole correction and Gaussian smearing of 0.2 eV, extrapolated to none. r²SCAN+rVV10 relaxed the slabs at a cutoff of 570 eV with a shifted 2×2 mesh, and their energies are single points with a shifted 3×3 mesh. rev-vdW-DF2 and vdW-DF2 each relaxed the lowest structure and its references again, with no search of its own (so a looser form may be lower in it) and with the slab scaled to its own lattice, at 510 eV (570 for vdW-DF2). The free adsorbate is in a box, at Γ with 0.01 eV of smearing, relaxed from a conformer that the learned potential OrbMol chose. The DFT code's cutoffs are the middle of a smooth edge, and its single points have its search for lower electronic states. The slab's runs have no spin.", "slab": "The slab was cut from the bulk crystal, with 7 atomic layers, and Ta outermost on both sides. The lowest 3 are held at the bulk's places. Its cell has 48 Ta and 36 N, and one adsorbate on one side, which is 1.12 per nm².", "search": "The learned potential PET-MAD with D3 and another learned potential proposed poses from 240 starts and 48 further moves. DFT took a few steps in 10 trials, and went on to relax 4. The search was for the whole molecule, and didn't look for its reactions, whose products may lie much lower. Starts were put in contact, so a barrier may lie between the gas and a structure here.", "known_errors": "Against 5 measured energies of small molecules on RuO₂, IrO₂ and TiN, r²SCAN+rVV10 failed our check. It missed them by 0.47 eV on average (41% of their mean), mostly binding too strongly. The other methods' errors in the energies were 31% in rev-vdW-DF2, 17% in vdW-DF2 and 36% in RPBE. Against the RPA on its own structures, on Cu, Ru, Mo and TiN, r²SCAN+rVV10 bound molecules more strongly by 0.42 eV on average (44%, in 38 cases), and atoms and radicals by 0.45 eV (12%, in 17). rev-vdW-DF2 did so by 21% and 13%. In 70 random cases, two searches that were at least as thorough as this one differed by over 0.05 eV in five (by up to 1.2 eV, or about 50%), and in a sixth only one of them found a minimum with the molecule whole. So a lower structure is missed in a few per cent or more. In 25 cases, 1.3 to 2 times the area moved the energy by 0.02 eV on average (1%), and 0.19 at most. On ten metallic faces two more held layers moved CO's and O's energies by 0.06 eV on average (2%), and by 0.13 at most.", "notes": ["θ-TaN has the structure of WC, and isn't the usual hexagonal phase, ε. Barrier films are mostly cubic or amorphous.", "The energies here count from a higher, metastable form."], "adsorption_energy_eV": {"r²SCAN+rVV10": -3.06, "rev-vdW-DF2": -2.62, "vdW-DF2": null}, "why_null": {"vdW-DF2": "It didn't keep this form in that functional. It is split into C5H9 (bonded to the surface's Ta), O (bonded to the surface's Ta) and OH (bonded to the surface's Ta). Within the adsorbate 2 C–O bonds opened."}, "agreement": "The 2 functionals agree on the sign. They span 0.44 eV, or 14% of r²SCAN+rVV10's value.", "lower_product_from_another_start": {"about": "So in r²SCAN+rVV10 the whole adsorbate is at best metastable. The barrier to this wasn't calculated and may be high, and other products may lie lower.", "binding": "It is split into C5H9 (bonded to the surface's Ta), O (bonded to the surface's Ta) and OH (bonded to the surface's Ta). Within the adsorbate 2 C–O bonds opened.", "energy_from_the_same_zero_eV": {"r²SCAN+rVV10": -8.5, "rev-vdW-DF2": -7.8, "vdW-DF2": -7.25}}, "log10_of_the_desorption_rate_per_s": {"about": "Only an estimate, which takes the binding energy for the barrier. Its prefactor of 1e16 per second is assumed, and could be off by two or three powers of ten. Each 0.1 eV of error in the energy is about another, and r²SCAN+rVV10 mostly binds too strongly, so the true rate is probably higher, and may lie outside the range. A reaction may come first.", "150 °C": {"r²SCAN+rVV10": -20, "range_over_the_functionals": [-20, -15]}, "300 °C": {"r²SCAN+rVV10": -11, "range_over_the_functionals": [-11, -7]}}, "in_r²SCAN+rVV10": {"geometry": {"about": "A bond here is a distance within 0.4 Å of the sum of two covalent radii, or 0.3 Å with H.", "binding": "1 of its C is bonded to 1 Ta of the surface; 1 of its O is bonded to 3 Ta of the surface; 1 of its O is bonded to 1 Ta of the surface.", "bonds_to_the_surface": {"adsorbate C (which had bonds to 1 C and 2 O) to surface Ta (which had 3 N among its neighbours)": {"ang": [2.2], "bond_index_ICOBI": [0.57]}, "adsorbate O (which had bonds to 1 C) to surface Ta (which had 3 N among its neighbours)": {"ang": [2.11, 2.19, 2.29], "bond_index_ICOBI": [0.47, 0.36, 0.33]}, "adsorbate O (which had bonds to 1 C and 1 H) to surface Ta (which had 3 N among its neighbours)": {"ang": [2.25], "bond_index_ICOBI": [0.33]}}, "height_of_its_lowest_O_over_the_outermost_Ta_ang": 1.36, "its_most_changed_bonds_free_and_adsorbed_ang": {"C–O": [[1.205, 1.526], [1.357, 1.436]]}, "largest_move_in_the_slab_but_for_H_ang": {"Ta": 0.09}, "shortest_distance_to_its_periodic_images_ang": 5.78}, "parts_of_the_energy_eV": {"straining_the_slab": 0.15, "straining_the_adsorbate": 4.39, "between_its_periodic_images_without_the_slab": 0.03, "joining_the_two_in_those_shapes": -7.63}, "rVV10's_term_within_the_whole_eV": -0.61, "bader_charges_e": {"net_on_the_adsorbate's_atoms": -1.2, "at_its_closest_bonds_before_and_after": {"adsorbate C (which had bonds to 1 C and 2 O)": [1.61, 0.46], "adsorbate O (which had bonds to 1 C and 1 H)": [-1.15, -1.21], "adsorbate O (which had bonds to 1 C)": [-1.23, -1.17], "surface Ta (which had 3 N among its neighbours)": [0.79, 1.21]}}, "dipole_of_the_free_adsorbate_debye": 1.76, "work_function_clean_and_covered_eV": [5.23, 3.9], "d_band_centre_of_the_clean_site_from_the_fermi_level_eV": {"Ta": 1.42}, "other_relaxed_structures": [{"binding": "1 of its C is bonded to 1 Ta of the surface; 1 of its O is bonded to 3 Ta of the surface; 1 of its O is bonded to 2 Ta of the surface.", "closest_bonds": ["adsorbate C (which had bonds to 1 C and 2 O) to surface Ta (which had 3 N among its neighbours), 2.22 Å", "adsorbate O (which had bonds to 1 C) to surface Ta (which had 3 N among its neighbours), 2.12 Å"], "energy_from_the_same_zero_eV": -3.02}], "structure": {"about": "In Å, from the slab's nearest atom, with z along the outward normal.", "cell_ang": [[10.15, 0.0, 0.0], [-5.075, 8.79, 0.0], [0.0, 0.0, 30.0]], "adsorbate": ["C 0.15 1.44 4.38", "C 0.15 2.69 3.49", "C 1.56 3.28 3.48", "C -0.83 3.74 4.03", "C -0.31 2.34 2.09", "O 0.70 1.44 1.38", "O -1.55 1.62 2.12", "H 0.76 0.64 3.95", "H -0.86 1.06 4.57", "H 0.56 1.68 5.36", "H 1.83 3.58 4.50", "H 2.31 2.56 3.13", "H 1.61 4.17 2.84", "H -1.86 3.37 4.04", "H -0.55 4.01 5.05", "H -0.80 4.64 3.41", "H -1.51 0.82 2.68"], "nearest_atoms_of_the_slab": ["Ta 0.00 0.00 0.00", "Ta 0.03 3.03 0.03", "Ta -2.53 1.48 0.10", "Ta 2.56 1.52 0.04", "N 0.86 1.52 -1.43", "Ta 2.57 4.47 -0.01", "Ta -2.51 -1.43 0.00", "Ta 2.56 -1.42 0.00", "Ta -2.55 4.49 0.02", "Ta 0.02 5.94 0.00", "N -1.67 3.00 -1.44"]}}, "as_the_other_functionals_relaxed_it": {"rev-vdW-DF2": {"lattice_longer_by_percent": 0.3, "bond_from_its_C_to_Ta_ang": 2.21}}, "orbital_levels_from_the_vacuum_eV": {"about": "An empty level within 1.2 eV of the vacuum is left out.", "r²SCAN+rVV10": {"free_adsorbate": {"highest_filled": -6.61}}}, "runs_below": "They are those on the slab with its adsorbate, and any that ran out of memory. The references' had like inputs, and are left out with their warnings. The first steps were stopped after six on purpose, which the DFT code can call a failure.", "run_times": ["relaxations with a learned potential, and not DFT (101 atoms): 47 s on one shared H100.", "search for poses with the learned potential PET-MAD-S 1.6.0 and D3 (101 atoms): 835 s on 16 vCPUs (AMD EPYC).", "r²SCAN+rVV10 first steps from several poses in the DFT code, 3 runs (101 atoms): 1,490 to 2,641 s each on 8 vCPUs (Intel Xeon).", "r²SCAN+rVV10 relaxation, 4 runs (101 atoms): 326 to 1,855 s each on 8 vCPUs (AMD EPYC).", "run in the DFT code that needed more memory, 2 runs: 762 to 1,295 s each on 8 vCPUs (AMD EPYC, Intel Xeon).", "r²SCAN+rVV10 single point (101 atoms): 709 s on 16 vCPUs (Intel Xeon).", "r²SCAN+rVV10 single point, 2 runs (101 atoms): 822 to 1,155 s each on 8 vCPUs (AMD EPYC, Intel Xeon).", "rev-vdW-DF2 relaxation, 2 runs (101 atoms): 214 to 345 s each on 8 vCPUs (AMD EPYC).", "rev-vdW-DF2 single point, 2 runs (101 atoms): 143 to 293 s each on 8 vCPUs (AMD EPYC, Intel Xeon).", "vdW-DF2 relaxation, 2 runs (101 atoms): 2,850 to 5,567 s each on 8 vCPUs (Intel Xeon).", "vdW-DF2 single point, 2 runs (101 atoms): 210 to 687 s each on 8 vCPUs (AMD EPYC, Intel Xeon)."]}